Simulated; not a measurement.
{"subject": "Diffusion of one B adatom on bare tetragonal W₂N(001), of the β-Mo₂N type", "series": ["Adatoms on bare tetragonal W₂N(001), of the β-Mo₂N type, in which the adatom changes", "B adatoms on bare faces of compounds and semiconductors, in which the substrate changes"], "substrate": "The cell has W₆₄N₃₂ and one adatom, in 12.10 × 12.10 Å at 90°, and is 21.8 Å high. The slab was cut from the bulk crystal, with 4 atomic layers. The lowest 2 are held at the bulk's places. The best arrangements from annealing with the learned potential PET-MAD-S were at most 0.01 eV lower in DFT. Its lattice constants are r²SCAN+rVV10's. This ordered crystal is a model of the cubic phase, whose N atoms are disordered. So a structure in which the slab's atoms have moved far can count some of that gain as binding. The clean slab was relaxed in each semilocal method, also from one random shake, which found nothing lower by over 0.02 eV.", "method": {"rev-vdW-DF2": "Plane-wave PAW in the DFT code, with a cutoff of 510 eV (the middle of a smooth one), 3 × 3 k-points centred on Γ, Gaussian smearing of 0.15 eV extrapolated to zero, and a dipole correction. Sites and saddles were run without spin, unless a test of each found a lower magnetic state. Each site and saddle is converged to 0.03 eV/Å on DFT's own forces, and each saddle's DFT curvature along its path is negative or nearly zero, unless a doubt says otherwise. Forces had an SCF tolerance of 1e-6 eV an atom, which is looser than the default. Each energy had the default, and the program's search for lower electronic states. In a magnetic slab that search keeps the order of the slab's moments.", "r²SCAN+rVV10": "Converged in the same way in the same cell, with a cutoff of 510 eV. Its points began at rev-vdW-DF2's, and it had no search of its own for other sites or paths.", "RPBE": "Converged in the same way in the same cell, with a cutoff of 510 eV. Its points began at rev-vdW-DF2's, and it had no search of its own for other sites or paths.", "search": "The learned potential PET-MAD-S v1.6.0 and then PET-OMAD-S v1.0.0, corrected to this case's 27 rev-vdW-DF2 points, proposed the structures. From 9 unlike places it found 4 sites and traced 8 paths between sites. Exchange with the surface's atoms isn't covered. Every energy here is DFT's, but which sites a saddle joins, and the stability of each point in other directions, rest on that corrected potential.", "left_out": "The energies have no zero-point or thermal part, and no spin–orbit coupling. The cell is neutral, and the surface has no defects but those named."}, "known_errors": ["Against 87 measured barriers on flat faces, mostly of metals, r²SCAN+rVV10's median error is 26% (0.08 eV), more often too high than too low, which misses our mark of 20%. Between cases that share an adatom or a substrate and differ by over 0.1 eV, it has the right order in 169 of 186 pairs, with a mean error of 47% of the mean difference. The measurements have errors too, and those of different laboratories sometimes differ severalfold. Only 9 of them aren't on metals (Ge(001), Si(001), TiO2(110), graphene), and there the median error is 31% (0.09 eV), or 26% in PBEsol.", "Against 26 measured adsorption energies of metal atoms, nearly all on metals, r²SCAN+rVV10's median error is 26% (0.53 eV; always guessing the measured median gives 15%), and it binds too strongly in 21. That misses our mark of 10%.", "A harder search from other starts, begun on another potential, was made for 19 random cases of this sort (4 slower ones, on the less symmetric faces above all, had not ended, and may do worse). It changed 1 of 18 barriers by over 0.03 eV (+0.12 eV), and 3 more had a value in only one of the searches. Rearranged structures are only met by chance, and it met one over 0.1 eV below the usual search's lowest in 4 of those cases. In one its lowest site was 0.1 eV (3%) lower.", "Thicker or wider slabs of this sort weren't tried with an adatom."], "meanings": "An adsorption energy is from the clean slab and the free atom, and is negative where the atom binds. A barrier for hopping is the highest saddle on the lowest route that was found from the adatom's lowest site to a copy of it, less that site's energy. A structure counts as rearranged, and not as a site, if an atom of the slab has left its place, or if the adatom lies over 2 Å below where it would touch the slab from above (by covalent radii).", "doubts": ["Some of these results are doubtful; see the notes after them."], "energies_eV": {"barrier for hopping, in the easiest direction": {"rev-vdW-DF2": 2.287, "r²SCAN+rVV10": 2.339, "RPBE": 2.253}, "adsorption energy": {"rev-vdW-DF2": -6.987, "r²SCAN+rVV10": -7.27, "RPBE": -6.583}, "adsorption energy in the rearranged structure": {"rev-vdW-DF2": -7.061}}, "agreement_between_methods": ["The barrier for hopping spans 0.086 eV among these 3 methods, or 4% of their mean size.", "The adsorption energy spans 0.687 eV among these 3 methods, or 10% of their mean size.", "They agree on the sign of each energy that more than one of them gives."], "routes_in_rev-vdW-DF2": {"barrier for hopping, in the easiest direction": "Routes of this height span the whole plane. On the corrected potential one of them has 4 moves, of 0.1, 2.7, 2.6 and 0.1 Å, and advances by (3.0, 3.0) Å. A move of under 0.3 Å is the surface's own rearrangement, such as a dimer's flip."}, "sites_and_saddles_in_rev-vdW-DF2": {"lowest site": {"nearest_neighbours_A": "2 W at 2.17, 2 W at 2.23, 1 W at 2.50", "height_over_the_clean_slab's_outermost_atom_A": 0.44, "most_displaced_atom_of_the_slab": "N, by 0.08 Å", "adatom's_Bader_charge_e": -0.84, "adatom's_Hirshfeld_moment_muB": 0.0, "change_in_the_work_function_eV": 0.1, "atoms_around_the_adatom_A": "B 0.00 0.00 0.00; W -1.46 1.46 -0.67; W 1.46 -1.46 -0.67; W 1.49 1.49 -0.73; W -1.49 -1.49 -0.73; W 0.00 0.00 -2.50; N -3.09 0.01 -0.49; N 0.01 -3.09 -0.49; N 3.09 -0.01 -0.49; N -0.01 3.09 -0.49; N 1.52 -1.52 -2.72; N -1.52 1.52 -2.72; W 0.00 -3.02 -2.66; W -3.02 0.00 -2.66; W 0.00 3.02 -2.66; W 3.02 0.00 -2.66"}, "saddle of the hop": {"energy_over_the_lowest_site_eV": 2.287, "nearest_neighbours_A": "1 N at 2.05, 1 W at 2.11, 1 W at 2.13", "height_over_the_clean_slab's_outermost_atom_A": 1.22, "most_displaced_atom_of_the_slab": "N, by 0.17 Å", "adatom's_Bader_charge_e": -0.34, "adatom's_Hirshfeld_moment_muB": 0.0, "change_in_the_work_function_eV": 0.19, "adatom's_rough_share_of_the_motion_along_the_path": 0.95, "atoms_around_the_adatom_A": "B 0.00 0.00 0.00; N 1.52 -0.03 -1.36; W -0.11 1.45 -1.52; W -0.19 -1.59 -1.41; W -1.60 -0.06 -3.24; N -1.60 3.02 -1.25; W 2.96 -1.54 -1.57; N -1.62 -3.09 -1.18; W 3.02 1.56 -1.48; W -3.10 1.49 -1.49; W 1.42 -0.01 -3.48; W -3.13 -1.55 -1.58; N -0.07 -1.54 -3.52"}, "other site 1": {"energy_over_the_lowest_site_eV": 2.14, "nearest_neighbours_A": "1 N at 1.49, 2 W at 2.44, 2 W at 2.47", "height_over_the_clean_slab's_outermost_atom_A": 0.93, "most_displaced_atom_of_the_slab": "N, by 0.56 Å", "adatom's_Bader_charge_e": 0.11, "adatom's_Hirshfeld_moment_muB": 0.0, "change_in_the_work_function_eV": 0.18, "atoms_around_the_adatom_A": "B 0.00 0.00 0.00; N 0.00 0.00 -1.49; W 1.53 1.53 -1.12; W -1.53 -1.53 -1.12; W 1.50 -1.50 -1.26; W -1.51 1.50 -1.26; W 0.00 0.00 -3.45; N 1.50 1.50 -3.18; N -1.50 -1.50 -3.18"}, "rearranged structure": {"energy_over_the_lowest_site_eV": -0.074, "nearest_neighbours_A": "1 N at 1.50, 1 W at 2.24, 1 W at 2.25, 1 W at 2.34, 1 W at 2.38, 1 W at 2.54", "height_over_the_clean_slab's_outermost_atom_A": 0.4, "most_displaced_atom_of_the_slab": "N, by 1.61 Å, with its neighbours 1 B at 1.50, 1 W at 2.00, 1 W at 2.01 Å", "adatom's_Bader_charge_e": -0.03, "adatom's_Hirshfeld_moment_muB": 0.0, "change_in_the_work_function_eV": 0.14, "atoms_around_the_adatom_A": "B 0.00 0.00 0.00; N 1.36 0.01 0.62; W -1.48 -1.55 -0.65; W -1.43 1.54 -0.80; W 1.68 -1.46 -0.70; W 1.70 1.56 -0.59; W 0.15 0.02 -2.53; N -1.37 -1.47 -2.68; N 1.63 1.55 -2.68; W -2.91 0.00 -2.42; W 0.10 -3.00 -2.42; W 0.14 3.06 -2.41; W 3.17 0.04 -2.40"}}, "clean_surface": {"work_function_eV": {"rev-vdW-DF2": 4.22, "r²SCAN+rVV10": 3.87, "RPBE": 3.7}, "top_layer's_d_band_centre_from_the_Fermi_level_eV": {"rev-vdW-DF2": {"W": -0.22}}, "largest_Hirshfeld_moment_of_an_atom_muB": {"rev-vdW-DF2": 0.0, "r²SCAN+rVV10": 0.42, "RPBE": 0.0}}, "free_atom": {"moment_muB": {"rev-vdW-DF2": 1.0, "r²SCAN+rVV10": 1.0, "RPBE": 1.0}}, "notes_on_the_results": {"doubts": ["The search met a structure in which the atom has gone beneath the surface, or displaced or reacted with its atoms, and which is 0.07 eV lower in rev-vdW-DF2. So any barriers are those of a metastable adatom, and the barrier to that structure, which wasn't calculated, may be lower.", "In rev-vdW-DF2 a path between sites that is lower than the hop leads down into a rearranged structure, on the corrected potential. It wasn't counted as a hop, so the atom may well sink or react before it hops, and no rates are given.", "The clean slab is magnetic in r²SCAN+rVV10 (up to 0.42 μB on an atom), but not in rev-vdW-DF2 and RPBE. That magnetism may be an error of the functional, which its values then carry."]}, "run_times": ["r²SCAN+rVV10 relaxation of a clean slab (96 atoms): 4,241 s on 16 vCPUs (AMD EPYC).", "rev-vdW-DF2 relaxation of a clean slab, 2 runs (96 atoms): 83 to 609 s each on 16 vCPUs (AMD EPYC).", "search for sites and paths on the learned potential PET-MAD-S v1.6.0 (97 atoms): 838 s on 8 vCPUs (Intel Xeon).", "rev-vdW-DF2 single points that steer the search in the DFT code, 4 runs (97 atoms): 173 to 345 s each on 16 vCPUs (AMD EPYC, Intel Xeon).", "search for sites and paths on the learned potential PET-OMAD-S v1.0.0, corrected to the DFT points so far, 4 runs (97 atoms): 307 to 533 s each on 8 vCPUs (AMD EPYC, Intel Xeon).", "rev-vdW-DF2 points that settle a minimum, and its search for lower states, in the DFT code, 3 runs (97 atoms): 549 to 783 s each on 16 vCPUs (AMD EPYC).", "rev-vdW-DF2 points that settle a saddle, and its search for lower states, in the DFT code, 2 runs (97 atoms): 748 to 990 s each on 16 vCPUs (AMD EPYC).", "rev-vdW-DF2 single point of a clean slab, with the search for lower states, in the DFT code (96 atoms): 494 s on 16 vCPUs (AMD EPYC).", "rev-vdW-DF2 states of a free atom in the DFT code (1 atoms): 154 s on 8 vCPUs (AMD EPYC 9755).", "rev-vdW-DF2 single points for the adatom's vibrations in the DFT code, 2 runs (97 atoms): 330 to 467 s each on 16 vCPUs (AMD EPYC).", "r²SCAN+rVV10 single point of a clean slab, with the search for lower states, in the DFT code (96 atoms): 2,862 s on 16 vCPUs (AMD EPYC).", "r²SCAN+rVV10 states of a free atom in the DFT code (1 atoms): 610 s on 8 vCPUs (Intel Xeon).", "r²SCAN+rVV10 points that settle a minimum, and its search for lower states, in the DFT code (97 atoms): 2,069 s on 32 vCPUs (Intel Xeon).", "r²SCAN+rVV10 points that settle a saddle, and its search for lower states, in the DFT code, 2 runs (97 atoms): 4,066 to 4,931 s each on 32 vCPUs (AMD EPYC, Intel Xeon).", "RPBE relaxation of a clean slab, 2 runs (96 atoms): 103 to 472 s each on 16 vCPUs (AMD EPYC).", "RPBE single point of a clean slab, with the search for lower states, in the DFT code (96 atoms): 574 s on 16 vCPUs (AMD EPYC).", "RPBE states of a free atom in the DFT code (1 atoms): 128 s on 8 vCPUs (AMD EPYC 9755).", "RPBE points that settle a minimum, and its search for lower states, in the DFT code (97 atoms): 875 s on 16 vCPUs (AMD EPYC).", "RPBE points that settle a saddle, and its search for lower states, in the DFT code, 2 runs (97 atoms): 710 to 1,530 s each on 16 vCPUs (Intel Xeon)."]}